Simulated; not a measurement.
{"material": "amorphous SiO₂/largely crystalline HfO₂ with an oxide layer of 75% Ba and 25% Yb", "family": "dipole layers between amorphous silica and largely crystalline hafnia", "design": {"dopant": "Yb", "codopant": "Ba", "share": 75}, "added_cations_1e14_per_cm2": {"Ba": 5.44, "Yb": 1.81}, "method": "Learned potentials made this structure. NEP89 quenched the two films, and PET-MAD relaxed them, and then, with every mass set to 25 u, melted the middle of the stack at 5000 K, held it at 3200 K for 4.5 ps, cooled it to 1400 K in 9 ps and then to 100 K, and relaxed it. r²SCAN in VASP at 420 eV (PAW, Γ point, dipole correction) then relaxed it for up to 12 steps, towards 0.12 eV/Å. Atoms tagged 0 stayed where the potentials put them, and those tagged 2 moved as one body. A threshold shift is the vacuum step of a blank, which is the same stack with a layer of HfO₂, less this stack's. The learned potential is poor for open 4f shells, so it melted Lu in place of Yb, and only the DFT relaxation tells the two apart. There Yb is trivalent, with its 4f electrons held in the core, so their levels are left out of the gap. Our DFT code has no PAW file of Eu, Gd or Yb with 4f in the core, so VASP calculated these cells. The undoped ones are our DFT code's.", "check_against_measurements": "This method missed its check: for six elements, differences between mean shifts were 0.32 V off, where 0.25 was allowed and predicting no change gives 0.44. That supports a large change's direction, and not its size. The other quantities are unchecked. No measured shift was compared for Ba. No measured shift was compared for Yb.", "limits": "There is no silicon channel, gate metal or fixed charge, and the layer was put at the interface by hand. The potentials have no explicit long-range electrostatics. PET-MAD's energies favour large dipoles more than r²SCAN's do, so it probably exaggerates differences between layers. The slab's free faces can set its gap. The melt's height is fixed by an assumed volume for each oxide, which the added thickness mostly repeats.", "note": "This is one small glass. Its step scatters from glass to glass by 0.6 to 1.2 V, depending on the layer, so only the mean of many is a prediction. A state's shares are of its weight inside VASP's PAW spheres, and another division would give other shares.", "zero_of_the_shifts": "The blank only adds HfO₂ to HfO₂, which should shift nothing, yet its vacuum step lies 0.26 ± 0.05 V from that of the stack with no layer, for an unknown cause. So the zero of these shifts is unsure by about that much, and those from the blank were mostly more negative than the measured ones.", "threshold_shift_of_all_cells_V": {"mean": -1.179, "standard_error": 0.086, "cells": 127, "mean_from_the_stack_with_no_layer": -0.911}, "r2SCAN": {"vacuum_step_hafnia_less_silica_eV": 0.134, "slab_gap_eV": 4.045, "highest_filled_state_shares": {"O": 0.94, "Si": 0.0, "Hf": 0.02, "Ba": 0.02, "Yb": 0.02}, "lowest_empty_state_shares": {"O": 0.6, "Si": 0.37, "Hf": 0.0, "Ba": 0.02, "Yb": 0.01}, "threshold_shift_V": -1.549, "largest_force_left_eV_per_angstrom": 0.16, "dopants": {"Ba": {"effective_coordination_number": 5.33, "oxygen_bond_angstrom": 2.709, "share_of_its_oxygens_on_Si": 0.52, "share_of_its_oxygens_on_Hf": 0.52}, "Yb": {"effective_coordination_number": 5.62, "oxygen_bond_angstrom": 2.201, "share_of_its_oxygens_on_Si": 0.55, "share_of_its_oxygens_on_Hf": 0.64}}, "Si_O_Si_bridges": 42, "oxygens_on_one_Si": 12, "O_O_bonds": 0}, "structure_from_the_learned_potentials": {"cell_angstrom": [10.5, 10.5, 30.0], "elements": "O O O O O Si Si O Si Si Si O Si Si O O O Si O Si Si O O Si Si Si O O O O O Si O O O O O O O O Si O O O Si O O O O O O O O Si O O O Si Si O Si Si Si O Si O Si O O O O O Hf O O O Hf O Hf O O O O O O O Hf O O O Hf Hf O O O O Hf O O O O O O Hf Hf O Hf O Hf O O Hf O O Hf Hf O O Hf O Hf O Hf O Hf O Hf O O Hf O Hf O O Hf O O O O O O O Hf Hf Ba Ba O O Yb O Yb Ba O Ba O Ba Ba O O O O", "tags": "10101100000011110010110100110001001100111010000101011100101101001011011021122222121211221221222121211111111222211122211221121112221212122121121111111111111111111", "positions_angstrom": [[6.592, 5.658, 10.326], [6.463, 9.793, 5.469], [0.271, 6.682, 11.508], [7.145, 3.904, 5.85], [6.565, 5.36, 13.065], [9.445, 0.868, 9.268], [5.062, 9.721, 6.307], [4.737, 3.018, 6.393], [2.286, 0.317, 6.386], [1.471, 7.931, 7.656], [6.609, 5.971, 8.742], [3.157, 4.156, 8.123], [2.957, 5.306, 12.064], [9.312, 6.015, 11.587], [1.326, 8.255, 9.255], [7.423, 2.322, 12.855], [5.326, 6.929, 8.368], [5.747, 4.28, 6.584], [2.665, 6.838, 12.491], [3.699, 2.698, 7.583], [1.308, 9.538, 10.262], [2.309, 2.549, 10.059], [3.79, 0.089, 5.75], [2.798, 4.151, 14.93], [8.681, 3.822, 6.418], [6.807, 9.943, 8.736], [10.356, 10.32, 10.089], [6.65, 10.33, 14.838], [4.597, 8.189, 6.197], [6.177, 4.528, 8.135], [0.676, 4.201, 8.762], [3.478, 1.402, 10.078], [8.748, 3.639, 8.038], [8.982, 10.395, 5.53], [6.189, 3.581, 15.143], [4.509, 5.201, 11.636], [1.889, 9.407, 7.098], [8.011, 6.479, 8.021], [9.614, 2.327, 9.996], [7.77, 0.695, 9.269], [2.139, 4.028, 9.418], [4.516, 2.015, 8.802], [4.481, 1.399, 11.291], [9.978, 0.842, 7.746], [9.97, 1.032, 6.13], [5.452, 10.163, 7.846], [8.366, 7.775, 5.707], [2.588, 0.017, 9.926], [2.732, 6.909, 7.403], [1.329, 9.032, 11.82], [0.962, 0.732, 5.522], [0.656, 7.446, 14.052], [7.652, 9.73, 12.175], [1.185, 7.541, 12.535], [9.45, 2.54, 5.771], [2.49, 1.681, 7.26], [5.82, 7.632, 11.956], [7.912, 9.303, 6.048], [7.153, 8.465, 11.425], [6.607, 8.914, 9.93], [9.066, 6.73, 6.762], [5.887, 6.029, 11.791], [4.341, 6.862, 7.058], [4.889, 5.607, 6.153], [6.343, 9.102, 15.828], [9.337, 5.275, 6.08], [9.721, 3.816, 9.319], [8.297, 7.268, 11.359], [0.046, 7.358, 7.092], [2.238, 5.054, 10.628], [9.169, 4.904, 10.355], [7.828, 9.237, 7.682], [9.598, 9.504, 22.991], [2.01, 2.247, 19.515], [3.748, 6.049, 20.764], [0.211, 0.755, 22.712], [6.93, 7.754, 24.082], [5.778, 2.504, 24.521], [4.339, 2.503, 23.002], [2.97, 9.496, 24.464], [7.001, 9.83, 20.198], [0.526, 6.005, 24.527], [1.388, 4.468, 15.647], [5.779, 6.008, 24.521], [8.669, 4.94, 18.588], [9.238, 7.894, 18.734], [6.931, 4.255, 24.087], [2.969, 5.999, 24.475], [4.202, 9.399, 20.873], [0.212, 4.253, 22.715], [9.596, 2.505, 22.994], [2.814, 7.924, 20.4], [2.933, 0.753, 22.516], [5.459, 4.253, 22.706], [2.97, 2.495, 24.48], [4.112, 4.373, 18.736], [9.597, 6.005, 22.99], [4.134, 2.5, 20.963], [0.527, 2.502, 24.531], [9.322, 6.134, 20.81], [9.385, 2.59, 20.928], [7.188, 2.428, 19.598], [4.321, 0.586, 18.865], [8.034, 4.126, 20.317], [8.062, 6.621, 17.204], [4.071, 7.796, 18.774], [0.222, 9.442, 18.835], [5.46, 7.751, 22.696], [4.342, 6.001, 23.001], [2.936, 7.741, 22.516], [8.218, 2.508, 24.459], [8.097, 7.972, 20.41], [10.174, 6.31, 16.958], [6.684, 7.604, 18.977], [1.679, 7.75, 24.101], [1.677, 4.25, 24.107], [8.186, 4.254, 22.502], [9.439, 9.464, 20.862], [5.235, 6.019, 19.089], [8.186, 0.759, 22.502], [6.927, 0.755, 24.085], [1.083, 9.815, 17.178], [3.07, 0.838, 20.346], [8.218, 9.505, 24.452], [2.904, 4.002, 20.256], [6.51, 5.388, 20.435], [8.383, 0.929, 20.279], [2.934, 4.242, 22.523], [0.528, 9.502, 24.528], [4.343, 9.501, 22.993], [6.166, 5.689, 17.313], [1.679, 0.751, 24.103], [9.404, 3.209, 15.032], [0.214, 7.755, 22.707], [10.428, 6.013, 18.983], [5.779, 9.504, 24.515], [8.218, 6.008, 24.454], [1.213, 4.692, 19.478], [8.188, 7.752, 22.5], [9.587, 0.623, 18.751], [5.806, 9.853, 17.18], [5.457, 0.755, 22.7], [7.822, 3.829, 14.054], [5.412, 9.413, 19.035], [0.792, 2.273, 17.144], [6.588, 2.799, 10.557], [9.215, 5.167, 12.948], [7.722, 8.304, 16.218], [10.202, 5.482, 14.952], [5.23, 7.991, 15.37], [5.76, 5.847, 15.175], [5.03, 1.445, 13.809], [1.317, 7.499, 19.136], [8.909, 0.31, 13.874], [3.736, 5.428, 15.28], [2.483, 7.745, 16.205], [5.462, 2.569, 17.438], [3.292, 2.687, 15.387], [2.595, 4.245, 13.23], [8.049, 5.678, 15.427], [1.723, 9.762, 20.192]]}, "structure_after_r2SCAN": {"cell_angstrom": [10.5, 10.5, 30.0], "elements": "O O O O O Si Si O Si Si Si O Si Si O O O Si O Si Si O O Si Si Si O O O O O Si O O O O O O O O Si O O O Si O O O O O O O O Si O O O Si Si O Si Si Si O Si O Si O O O O O Hf O O O Hf O Hf O O O O O O O Hf O O O Hf Hf O O O O Hf O O O O O O Hf Hf O Hf O Hf O O Hf O O Hf Hf O O Hf O Hf O Hf O Hf O Hf O O Hf O Hf O O Hf O O O O O O O Hf Hf Ba Ba O O Yb O Yb Ba O Ba O Ba Ba O O O O", "tags": "10101100000011110010110100110001001100111010000101011100101101001011011021122222121211221221222121211111111222211122211221121112221212122121121111111111111111111", "positions_angstrom": [[6.592, 5.672, 10.322], [6.463, 9.793, 5.469], [0.304, 6.8, 11.469], [7.145, 3.904, 5.85], [6.596, 5.455, 13.047], [9.442, 0.886, 9.264], [5.062, 9.721, 6.307], [4.737, 3.018, 6.393], [2.286, 0.317, 6.386], [1.471, 7.931, 7.656], [6.609, 5.971, 8.742], [3.157, 4.156, 8.123], [2.945, 5.447, 12.044], [9.356, 6.108, 11.554], [1.356, 8.291, 9.244], [7.502, 2.525, 13.034], [5.326, 6.929, 8.368], [5.747, 4.28, 6.584], [2.674, 6.986, 12.434], [3.699, 2.698, 7.583], [1.346, 9.607, 10.213], [2.329, 2.6, 10.084], [3.79, 0.089, 5.75], [2.746, 4.572, 14.933], [8.681, 3.822, 6.418], [6.807, 9.943, 8.736], [10.386, 10.352, 10.043], [6.285, 10.646, 14.619], [4.597, 8.189, 6.197], [6.177, 4.528, 8.135], [0.676, 4.201, 8.762], [3.506, 1.457, 10.097], [8.748, 3.639, 8.038], [8.982, 10.395, 5.53], [6.21, 3.989, 15.242], [4.507, 5.308, 11.664], [1.889, 9.407, 7.098], [8.011, 6.479, 8.021], [9.6, 2.345, 9.997], [7.774, 0.708, 9.243], [2.145, 4.065, 9.424], [4.516, 2.015, 8.802], [4.488, 1.501, 11.329], [9.978, 0.842, 7.746], [9.97, 1.032, 6.13], [5.452, 10.163, 7.846], [8.366, 7.775, 5.707], [2.628, 0.076, 9.88], [2.732, 6.909, 7.403], [1.385, 9.165, 11.774], [0.962, 0.732, 5.522], [0.64, 7.704, 13.984], [7.84, 9.751, 12.179], [1.205, 7.698, 12.486], [9.45, 2.54, 5.771], [2.49, 1.681, 7.26], [5.902, 7.703, 11.991], [7.912, 9.303, 6.048], [7.23, 8.531, 11.431], [6.598, 8.976, 9.965], [9.066, 6.73, 6.762], [5.908, 6.101, 11.776], [4.341, 6.862, 7.058], [4.889, 5.607, 6.153], [6.059, 9.522, 15.74], [9.337, 5.275, 6.08], [9.722, 3.834, 9.325], [8.325, 7.314, 11.211], [0.046, 7.358, 7.092], [2.261, 5.13, 10.598], [9.216, 4.934, 10.375], [7.828, 9.237, 7.682], [9.449, 10.258, 22.887], [1.94, 3.003, 19.384], [3.664, 6.805, 20.696], [0.062, 1.508, 22.608], [6.78, 8.507, 23.978], [5.629, 3.257, 24.417], [4.19, 3.256, 22.898], [2.821, 10.249, 24.36], [6.926, 10.587, 20.03], [0.377, 6.758, 24.423], [1.414, 5.072, 15.679], [5.63, 6.761, 24.417], [8.546, 5.642, 18.528], [9.079, 8.572, 18.62], [6.781, 5.008, 23.983], [2.82, 6.752, 24.371], [4.076, 10.138, 20.784], [0.062, 5.006, 22.611], [9.446, 3.258, 22.89], [2.691, 8.663, 20.312], [2.784, 1.506, 22.412], [5.309, 5.006, 22.602], [2.821, 3.248, 24.376], [3.791, 5.233, 18.559], [9.448, 6.758, 22.886], [4.01, 3.256, 20.853], [0.377, 3.255, 24.427], [9.118, 6.88, 20.725], [9.28, 3.3, 20.838], [7.137, 3.093, 19.476], [4.225, 1.291, 18.785], [7.912, 4.798, 20.236], [8.0, 7.184, 17.108], [3.902, 8.521, 18.685], [0.102, 10.086, 18.713], [5.311, 8.504, 22.592], [4.192, 6.754, 22.897], [2.787, 8.494, 22.412], [8.068, 3.261, 24.355], [7.993, 8.745, 20.326], [10.115, 6.909, 16.92], [6.473, 8.274, 19.111], [1.529, 8.503, 23.997], [1.528, 5.003, 24.003], [8.037, 5.008, 22.398], [9.348, 10.205, 20.763], [5.073, 6.723, 18.996], [8.037, 1.512, 22.398], [6.778, 1.508, 23.981], [0.893, 10.322, 17.009], [2.957, 1.585, 20.246], [8.068, 10.258, 24.348], [2.76, 4.75, 20.18], [6.236, 5.778, 20.215], [8.33, 1.638, 20.168], [2.785, 4.995, 22.419], [0.378, 10.255, 24.424], [4.194, 10.254, 22.889], [6.089, 6.361, 17.252], [1.53, 1.504, 23.999], [9.431, 3.736, 15.231], [0.065, 8.508, 22.603], [10.284, 6.708, 18.977], [5.629, 10.258, 24.411], [8.069, 6.761, 24.35], [0.991, 5.428, 19.683], [8.039, 8.505, 22.396], [9.516, 1.286, 18.626], [5.586, 10.335, 17.067], [5.307, 1.508, 22.596], [7.842, 4.092, 14.15], [5.278, 10.107, 18.975], [0.713, 2.778, 17.037], [6.679, 2.767, 10.7], [9.232, 5.361, 12.964], [7.528, 8.842, 16.082], [10.144, 5.907, 14.977], [5.009, 8.35, 15.352], [5.765, 6.291, 15.101], [4.841, 1.991, 13.898], [1.155, 8.186, 19.127], [8.699, 0.328, 14.16], [3.785, 5.784, 15.087], [2.388, 8.089, 16.249], [5.285, 3.331, 17.558], [3.153, 3.129, 15.516], [2.526, 4.427, 13.235], [8.009, 6.194, 15.374], [1.639, 10.503, 20.0]]}, "run_times": ["melt and quench of 2 cells with the learned potential PET-MAD, 64 runs (161 atoms): 2,278 to 5,481 s each on 4 vCPUs (AMD EPYC, Intel Xeon).", "r²SCAN relaxation in VASP, 127 runs (161 atoms): 1,347 to 9,140 s each on 16 vCPUs (AMD EPYC, Intel Xeon).", "HSE06 single point in VASP, 4 runs (161 atoms): 1,898 to 2,344 s each on 16 vCPUs (AMD EPYC)."]}